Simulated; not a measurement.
{"formula": "Rb4MnBr6", "space_group": "R-3c", "property": "band gap", "method": {"name": "HSE06, without phonons or spin–orbit coupling", "program": "dft", "known_error": "We have no test on such salts of divalent manganese, and in our tests on ten ionic halides without moments, to which it gave 4 to 6 eV, HSE06 was 1.1 to 2.6 eV narrower than the measured band gap."}, "notes": ["Excitations within a partly filled d shell can absorb light far below this gap.", "Coordinates of k are in the reciprocal axes of the conventional cell.", "The remaining notes are on the crystal's structure and ground state.", "r²SCAN+U+rVV10 can choose the wrong magnetic order, or give one to a crystal that really has none."], "caution": "The crystal's structure or ground state is in some doubt; see the notes after the results.", "structure": {"cell": {"a": 12.842, "c": 16.158}, "sites": [["Rb", "6a", 0, 0, 0.25], ["Rb", "18e", 0.3738, 0, 0.25], ["Mn", "6b", 0, 0, 0], ["Br", "36f", 0.028, 0.1865, 0.4024]], "relaxed_in": "r²SCAN+U+rVV10 (U = 1.7 eV on Mn)", "starting_structure": "a calculated one from the Materials Cloud three-dimensional crystals database, as copied in the data set Massive Atomic Diversity"}, "values": {"band_gap_eV": 4.71, "gap_type": "indirect", "valence_top_at": "zone-boundary point k = (0, 0, 1.5)", "conduction_bottom_at": "Γ", "least_direct_gap_eV": 4.93, "least_direct_gap_at": "Γ", "sizes_of_the_largest_moments_within_atomic_spheres_μB": {"Mn": 4.59}}, "ground_state": {"method": "r²SCAN+U+rVV10", "program": "dft", "energy_above_hull_meV_per_atom": 0, "band_gap_eV": 4.07, "magnetic_order": "antiferromagnetic", "kind_of_order_is_decided_in_this_method": false}, "notes_on_the_results": {"notes": ["The remaining notes are on the crystal's structure and ground state.", "The magnetic order is undecided, since the lowest states are too close to rank with confidence. The spins lie 7.9 Å or more apart and hardly couple, so they would be paramagnetic at all but the lowest temperatures.", "The gap depends on the order: in r²SCAN+U+rVV10 and on the same k-points, another state, with a net moment of 5.0 μB per formula unit, has a gap that is 0.18 eV narrower."]}, "run_times": {"this_property": ["HSE06 single point with band energies (22 atoms, 2×2×2 k-mesh, bands at 2 k-points, spin-polarised): 56 s on 16 vCPUs (AMD EPYC)."]}}